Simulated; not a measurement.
{"formula": "YScCuGa", "space_group": "F-43m", "property": "relaxed structure and formation energy", "method": {"name": "r²SCAN", "program": "dft", "known_error": "On alloys and other crystals with few anions or none in our tests, it missed measured formation enthalpies by 0.05 eV per atom and volumes by 1.5% on average. Its competing phases and elements may have used any of our builds. Put on one zero, their energies agreed within 0.13 meV per atom in nine of ten, but about one magnetic run in fifty ended in another state."}, "notes": ["A learned potential took the relaxation's first steps, and DFT finished it. No distortion of lower symmetry was looked for, except any that an order of spins or orbitals brings, so the crystal may be unstable against one.", "The hull is built from a list of measured and predicted phases of these elements, in the same method. Most of those were relaxed by a learned potential and then loosely by DFT, which in a few left the potential's cell as it was.", "In our tests the cohesive energies of 22 transition metals missed by 0.4 eV per atom on average, and a compound carries its elements' errors in proportion.", "The states at the Fermi level are averaged over about 0.1 eV.", "Our list of phases has no other structure of this formula, so none was compared."], "values": {"formation_energy_eV_per_atom": -0.456, "energy_above_hull_meV_per_atom": 61, "cohesive_energy_eV_per_atom": 4.18, "band_gap_eV": 0.0, "states_at_fermi_level_per_eV_per_atom": 0.58, "unenhanced_sommerfeld_coefficient_mJ_per_K2_per_mol_of_atoms": 1.37, "density_g_per_cm3": 5.56, "volume_Å3_per_atom": 19.94, "magnetic_order": "none", "dimensions_of_bonding": 3, "is_polar": false, "nearest_neighbours_Å": {"Sc–Cu": 2.96, "Y–Cu": 2.96, "Y–Ga": 2.96}, "neighbours": {"Y": "4 Cu at 2.96 Å, 4 Ga at 2.96 Å and 6 Sc at 3.42 Å", "Sc": "4 Cu at 2.96 Å, 4 Ga at 2.96 Å and 6 Y at 3.42 Å", "Cu": "4 Sc at 2.96 Å, 4 Y at 2.96 Å and 6 Ga at 3.42 Å", "Ga": "4 Y at 2.96 Å, 4 Sc at 2.96 Å and 6 Cu at 3.42 Å"}, "lowest_mixture_of_other_formulas": [{"formula": "ScCu", "space_group": "Pm-3m", "share_of_atoms": 0.5, "formation_energy_eV_per_atom": -0.27, "structure_is_from": "the Materials Project"}, {"formula": "YGa", "space_group": "Cmcm", "share_of_atoms": 0.5, "formation_energy_eV_per_atom": -0.764, "structure_is_from": "the Materials Project"}], "energy_above_that_mixture_meV_per_atom": 61}, "structure": {"cell": {"a": 6.834}, "sites": [["Y", "4a", 0, 0, 0], ["Sc", "4b", 0.5, 0.5, 0.5], ["Cu", "4c", 0.25, 0.25, 0.25], ["Ga", "4d", 0.75, 0.75, 0.75]], "relaxed_in": "r²SCAN", "before_relaxation": {"source": "a calculated one from the Alexandria database", "space_group": "F-43m", "cell": {"a": 6.876}, "sites": [["Y", "4a", 0, 0, 0], ["Sc", "4b", 0.5, 0.5, 0.5], ["Cu", "4c", 0.25, 0.25, 0.25], ["Ga", "4d", 0.75, 0.75, 0.75]]}}, "notes_on_the_results": {"notes": ["The formation energy is relative to hcp Y (ferromagnetic in r²SCAN, unlike the real metal; the moments lower that metal by about 40 meV per Y atom), hcp Sc (ferromagnetic in r²SCAN, unlike the real metal; the moments lower that metal by about 40 meV per Sc atom), fcc Cu and α-Ga.", "No lower state came from starting with parallel or opposed spins."]}, "run_times": {"relaxation_and_ground_state": ["The learned potential PET-MAD, first guess at the structure, which DFT may not use (4 atoms): 11 s on 4 vCPUs (Intel Xeon).", "r²SCAN single point, 8 runs: from 5 s (4 atoms, 432 k-points, light settings) to 17 s (8 atoms, 256 k-points, spin-polarised, light settings) on 4 vCPUs (AMD EPYC), summing to 69 s.", "r²SCAN relaxation, 2 runs (4 atoms, 4 steps): 10 s (8×8×8 k-mesh) and 16 s (14×14×14 k-mesh) on 4 vCPUs (AMD EPYC).", "r²SCAN single point with band energies (4 atoms, 8×8×8 k-mesh, bands at 108 k-points): 10 s on 4 vCPUs (AMD EPYC).", "Together these used 7.7 vCPU-minutes."]}}